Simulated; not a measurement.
{"formula": "Zr2PtGa", "space_group": "P2_1/m", "property": "plasma frequency and Fermi velocity", "method": {"name": "r²SCAN", "program": "The DFT code and BoltzTraP2 26.3.1", "known_error": "In our tests on 28 metals, its plasma frequencies missed the measured ones by 13% in the median and were mostly too high, most of all in the magnets Fe and FeSn, at 1.7 and 2.6 times the measured."}, "notes": ["BoltzTraP2 interpolated the bands from 2714 irreducible k-points. The sums over the Fermi surface are at 300 K, without spin–orbit coupling. The plasma frequency is Drude's, unscreened. All electrons are taken to have one mean free path λ, which isn't calculated. Correlations that make electrons heavier are left out."], "values": {"plasma_frequency_eV": 3.26, "rms_fermi_velocity_1e5_m_per_s": 3.02, "resistivity_times_mean_free_path_1e-16_ohm_m2": 15.5, "lowest_plasma_frequency_eV": 2.66, "highest_plasma_frequency_eV": 3.88, "resistivity_times_mean_free_path_along_best_axis_1e-16_ohm_m2": 12.0, "resistivity_times_mean_free_path_along_worst_axis_1e-16_ohm_m2": 20.2}, "structure": {"cell": {"a": 5.541, "b": 4.11, "c": 7.269, "beta": 110.66}, "sites": [["Zr", "2e", 0.2015, 0.25, 0.4311], ["Zr", "2e", 0.2196, 0.25, 0.9187], ["Pt", "2e", 0.6551, 0.25, 0.2969], ["Ga", "2e", 0.6753, 0.25, 0.7909]], "relaxed_in": "r²SCAN", "starting_structure": "a calculated one from the Alexandria database"}, "ground_state": {"method": "r²SCAN", "program": "dft", "energy_above_hull_meV_per_atom": 79, "magnetic_order": "none"}, "notes_on_the_results": {"notes": ["The plasma frequency is 3.88 eV along b, 3.13 at 11° from c and 2.66 at 11° from the normal to the bc plane, with a root mean square of 3.26. On their own k-mesh, these sums have 0.86 states per eV and atom at the Fermi level.", "The resistivity times λ is 12.0 × 10⁻¹⁶ Ω m² along b, 16.4 at 20° from c and 20.2 at 20° from the normal to the bc plane, with a harmonic mean of 15.5."]}, "run_times": {"this_property": ["r²SCAN single point with band energies, 8 runs (8 atoms, 294 k-points): from 9 s (bands at 144 k-points) to 26 s (bands at 1,357 k-points) on 16 vCPUs (AMD EPYC), summing to 2.1 min.", "BoltzTraP2, band interpolation and Boltzmann transport, 4 runs (8 atoms, 7 bands): from 3 s (144 irreducible k-points) to 33 s (2,714 irreducible k-points) on 4 vCPUs, summing to 44 s.", "Together these used 37 vCPU-minutes."]}}